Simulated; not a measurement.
{"formula": "NaTlPbCl6", "space_group": "P-31c", "property": "electric field gradients and quadrupole couplings", "method": {"name": "r²SCAN+rVV10", "program": "dft", "known_error": "In our tests on 74 crystals, 83 quadrupole couplings of various elements lay typically 10% from the measured ones, and within 25% four times in five, though small ones can be far off."}, "notes": ["The gradients are for atoms at rest. Vzz is the tensor's principal value of largest size. A coupling is the size of eQVzz/h, for the isotope's tabulated quadrupole moment Q (Stone, IAEA, INDC(NDS)-0833, 2021).", "Spin–orbit coupling is left out, which can move the gradients at and beside Tl and Pb. In our tests it moved some heavy elements' by next to nothing, and Bi's in Bi₂Se₃ by over half.", "We haven't compared a gradient at Tl and Pb with measurement, so the known error doesn't cover it.", "The remaining notes are on the crystal's structure and ground state.", "The gap of a halide in r²SCAN+rVV10 is typically 25 to 35% too narrow, by our tests."], "caution": "Some of these results are doubtful; see the notes after them.", "structure": {"cell": {"a": 7.007, "c": 11.793}, "sites": [["Na", "2b", 0, 0, 0], ["Tl", "2c", "1/3", "2/3", 0.25], ["Pb", "2d", "2/3", "1/3", 0.25], ["Cl", "12i", 0.0313, 0.3596, 0.1229]], "relaxed_in": "r²SCAN+rVV10", "starting_structure": "a calculated one from the Alexandria database"}, "values": {"sites": {"Na": {"Vzz_1e21_V_per_m2": 0.134, "asymmetry": 0.0, "isotope": "23Na", "quadrupole_coupling_size_MHz": 0.336, "highest_NQR_line_MHz": 0.168}, "Tl": {"Vzz_1e21_V_per_m2": 1.08, "asymmetry": 0.0}, "Pb": {"Vzz_1e21_V_per_m2": 7.63, "asymmetry": 0.0}, "Cl": {"Vzz_1e21_V_per_m2": 11.8, "asymmetry": 0.83, "Vzz_axis": "towards a neighbouring Tl", "isotope": "35Cl", "quadrupole_coupling_size_MHz": 23.3, "highest_NQR_line_MHz": 12.9}}}, "ground_state": {"method": "r²SCAN+rVV10", "program": "dft", "energy_above_hull_meV_per_atom": 32, "magnetic_order": "none"}, "notes_on_the_results": {"notes": ["By Löwdin's projections, Cl's p orbital along the axis of Vzz holds 1.69 electrons, and the two across it 1.89 each on average. These counts move charge from anions to cations, so they compare only between sites with like neighbours, and to about 0.03 electron. In our tests an imbalance of under 0.2 electron followed the gradient poorly.", "Where the asymmetry is near 1, Vzz's sign and axis say little."]}, "run_times": {"this_property": ["r²SCAN+rVV10 single point with electric field gradients (18 atoms, 81 k-points): 36 s on 4 vCPUs (Intel Xeon).", "r²SCAN+rVV10 single point (18 atoms, 81 k-points): 41 s on 4 vCPUs (Intel Xeon).", "Together these used 5.1 vCPU-minutes."]}}